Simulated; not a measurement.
{"fragment": "cyclo[CH(SiH)CHCHCHCH]", "formula": "SiC5H6", "face": "IrSi(011)", "about": "Part of a network of reactions for the thermal atomic layer deposition of IrSi on itself. The slab was cut from the crystal at rev-vdW-DF2's lattice (a = 5.556, b = 3.295, c = 6.265 Å), and is 7.4 Å thick, with its lowest 50% of atoms held and Si outermost. In rev-vdW-DF2 it had the lowest surface energy, by only 1 to 3%, of 38 endings of 9 low-index faces that aren't polar, each in its smallest cell, at chemical potentials midway between those of the film's equilibria with its two neighbouring solids. In rev-vdW-DF2's tests of this slab with Cl, CO and an adatom, a finer k-mesh than the energies' moved an energy of adsorption by up to 0.03 eV (1.6%), and more held layers by 0.07 eV (4.1%), where the percentages are of those energies' mean size.", "method": "Plane-wave PAW DFT. rev-vdW-DF2 made the structures and vibrations, from starts that learned potentials proposed, and r²SCAN+rVV10, optB88-vdW and RPBE are single points on those structures. optB88-vdW is close kin to rev-vdW-DF2, so their agreement shows little, and RPBE has no dispersion, so it binds large fragments too weakly. A star marks what is adsorbed. Each fragment is alone in its cell on a clean face, where a film that grows is crowded and rough. Energies are electronic, with no zero-point energy unless they say so. The slab is Ir48Si48, with its lowest 48 atoms held, in a cell of 1.57 nm² by 25 Å, with a dipole correction. Its k-mesh is 2×2 shifted for structures and 2×2 shifted for energies, which are extrapolated from a Gaussian smearing of 0.2 eV. Each energy had a search for lower electronic states. rev-vdW-DF2's also tested for a magnet, and the other methods have spin only where it found one. Free molecules and solids were relaxed in rev-vdW-DF2 too, in cells and meshes of their own, and each method has one cutoff for them and the slab. Atoms count as bonded within 1.22 times the sum of their covalent radii plus 0.1 Å, and hollows of different stacking aren't told apart. Wavenumbers are with the slab held still, so by the reduced mass the stretch of a bond to one of its atoms is too low, by up to about half where that atom is much the lighter.", "search": "The learned potential PET-MAD relaxed 112 starts, which were made by docking it at random sites. It then tried 96 changes to the lowest. Another learned potential relaxed 144 more starts. DFT relaxed 5 of the proposed structures.", "known_errors": ["Against 9 binding energies of H, O and small molecules on Ru, Rh and Ir, derived from measurements, the mean absolute error was 0.33 eV (29% of the mean size) in rev-vdW-DF2, 0.49 (43%) in r²SCAN+rVV10, 0.33 (29%) in optB88-vdW and 0.29 (25%) in RPBE. In rev-vdW-DF2, all of them were too strong. RPBE's error is mostly that of NH₃ and two alkanes, which it binds too weakly or not at all. In rev-vdW-DF2, 7 differences between them of over 0.2 eV (0.61 on average) were 25% off, and 100% had the right sign. So rev-vdW-DF2 missed our pass mark (0.2 eV and 25%, with differences under 50% off and 85% right in sign). Trends between faces are barely tested. No measured case had a halogen, a precursor or a large ligand, or was on Mo or a compound.", "A random 75 early fragments were searched again, about three times as hard and from another seed. In rev-vdW-DF2 that found a state over 0.1 eV lower (3% of a mean formation energy) in 6 of them, by at most 0.8 eV. The larger ones among them had had about 50 to 65 starts on PET-MAD, where later ones have 112."], "first_starts_that_became_something_else_on_PET-MAD": {"[CH]1[CH][CH]2[SiH][CH]2[CH]1*": 11, "[CH]1[CH][CH]2[CH]3[CH]1[SiH]23*": 6, "(Cp)* + SiH*": 5, "cyclo[CCHCH(SiH)CHCH]* + H*": 4, "others": 9}, "formation_energy_eV": {"reaction": "SiH4(g) + 5 CH4(g) → cyclo[CH(SiH)CHCHCHCH]* + 9 H2(g)", "rev-vdW-DF2": 3.55, "r²SCAN+rVV10": 3.97, "optB88-vdW": 3.78, "RPBE": 5.64, "range": "2.09 eV, 49% of their mean size (0.42 eV without RPBE)", "signs": "agree"}, "in_rev-vdW-DF2": {"bonded": "Si to 2 Ir; C to 1 Si (×2); C to 1 Ir", "bonds_to_the_slab_Å": {"Si1–Ir(s)": [2.36, 2.48], "C5–Si(s)": [1.94], "C7–Ir(s)": [2.48], "C11–Si(s)": [1.93]}, "own_bonds_Å": {"Si1–H2": 1.51, "Si1–C3": 1.93, "C3–C5": 1.58, "C5–C7": 1.52, "C7–C9": 1.38, "C3–C11": 1.55, "C9–C11": 1.5}, "bader_charge_e": -0.48, "bader_charges_e": {"Si1": 1.87, "C3": -0.59, "C5": -0.59, "C7": -0.09, "C9": -0.09, "C11": -0.57}, "work_function_eV": {"clean": 4.95, "with_it": 4.48}, "d_band_centre_of_the_bonded_atoms_when_clean_eV": -2.12, "largest_move_of_a_slab_atom_Å": 0.26, "poses_and_their_eV_above_it_on_the_structures_mesh": [["Si to 2 Ir; C to 1 Si (×2); C to 1 Ir", 0.0], ["Si to 2 Ir; C to 1 Si (×2)", 0.01], ["Si to 2 Ir; C to 1 Ir (×3); C to 1 Si", 0.08], ["Si to 2 Ir; C to 1 Si; C to 1 Ir (×3)", 0.08], ["Si to 2 Ir and 1 Si; C to 1 Si (×2)", 0.22]], "structure_Å": "Si1 0.00 0.00 1.12; H2 1.02 1.01 1.59; C3 -1.50 0.33 2.29; H4 -1.22 0.26 3.36; C5 -1.96 1.81 1.97; H6 -1.65 2.53 2.74; C7 -3.46 1.70 1.79; H8 -4.12 2.57 1.84; C9 -3.90 0.39 1.89; H10 -4.94 0.09 1.94; C11 -2.74 -0.56 2.00; H12 -2.89 -1.40 2.70; Ir(s) -1.00 0.16 -1.01; Ir(s) 1.05 -1.70 -0.34; Si(s) -1.57 2.35 0.15; Ir(s) -3.64 1.17 -0.62; Si(s) -2.85 -1.05 0.14"}, "run_times": ["a search for a fragment's poses with the learned potential PET-MAD (108 atoms): 645 s on 16 vCPUs (AMD EPYC).", "relaxations with a learned potential, and not DFT (108 atoms): 15 s on one shared H100.", "rev-vdW-DF2 relaxation of a slab, 6 runs (96 to 108 atoms): 55 to 441 s each on 16 vCPUs (AMD EPYC, Intel Xeon).", "rev-vdW-DF2 single point on a slab, with a search for lower electronic states, 4 runs (96 to 108 atoms): 29 to 280 s each on 16 vCPUs (AMD EPYC).", "r²SCAN+rVV10 single point on a slab, with a search for lower electronic states, 2 runs (96 to 108 atoms): 116 to 494 s each on 16 vCPUs (AMD EPYC, Intel Xeon).", "optB88-vdW single point on a slab, with a search for lower electronic states, 2 runs (96 to 108 atoms): 31 to 87 s each on 16 vCPUs (AMD EPYC, Intel Xeon).", "RPBE single point on a slab, with a search for lower electronic states, 2 runs (96 to 108 atoms): 21 s each on 16 vCPUs (AMD EPYC).", "rev-vdW-DF2 force constants of an adsorbate by finite differences in the DFT code, 2 runs (108 atoms): 590 to 1,219 s each on 16 vCPUs (AMD EPYC, Intel Xeon)."]}